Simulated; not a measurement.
{"formula": "GaAlN2", "space_group": "P3m1", "property": "point defect", "of": {"defect": "interstitial Al"}, "method": {"name": "HSE06 supercell at one k-point, with the atoms held where r²SCAN left them after a search in PBEsol, and corrected for its size", "program": "VASP 6.6.1, with our DFT code for the band gap and the permittivities, and pydefect 0.10.1 for the correction", "known_error": "This sort of defect wasn't checked systematically, but donors' levels deeper than 0.1 eV were 0.3 eV from measured ones on average, and anion vacancies' 0.5 eV."}, "notes": ["Charges from +3 to +1 were calculated, in a supercell of 64 atoms whose images lie 9.8 Å apart. There, at one mean-value k-point, away from Γ, VASP relaxed 17 defect structures with PBEsol, and then, with r²SCAN, the best at each charge that the defect held. A relaxation stops, often at its first step in the second functional, once it is predicted to gain under 4 meV more in the first or 8 meV in the second, and that gain is counted. One that runs out of steps may have up to 50 meV left. The size correction (after Kumagai and Oba) uses a static permittivity of 8.6 to 9.7 by axis.", "Only its likeliest places were calculated, so a lower one may have been missed. Only the nearest neighbours are listed, so longer bonds may be left out.", "The remaining notes are on the crystal's structure and ground state.", "The gap in r²SCAN is typically 20 to 30% too narrow, by our tests."], "caution": "Some of these results are doubtful; see the notes after them.", "structure": {"cell": {"a": 3.143, "c": 5.093}, "sites": [["Ga", "1a", 0, 0, 0], ["Al", "1b", "1/3", "2/3", 0.498], ["N", "1a", 0, 0, 0.3851], ["N", "1b", "1/3", "2/3", 0.8698]], "relaxed_in": "r²SCAN", "starting_structure": "a calculated one from the Materials Project"}, "values": {"host_band_gap_eV": 4.21, "stable_charges": null, "transition_levels": [{"charges": "+3/+1", "above_valence_band_eV": 2.52, "below_conduction_band_eV": 1.69}, {"charges": "+1/0", "above_valence_band_eV": null, "below_conduction_band_eV": null}]}, "ground_state": {"method": "r²SCAN", "program": "our DFT code", "energy_above_hull_meV_per_atom": 8, "magnetic_order": "none"}, "notes_on_the_results": {"notes": ["VASP then ran HSE06 on four of the defect's structures and on the perfect cell, with the atoms held. Those are the states that were stable in r²SCAN or might become so, and the hybrid hasn't tested any other charge. The valence-band top is the perfect cell's highest level, moved by r²SCAN's step from its k-point to the true top, and the gap of 4.2 eV is HSE06's by our DFT code.", "The study in r²SCAN has these doubts. No charge more negative than +1 was calculated. The defect may rearrange again to take more carriers, so which of those are stable isn't known. The hybrid ran only on its structures, so a level beside a charge of 0 isn't settled here either.", "As the Fermi level rises through the gap, the defect's charge seems to go from +3 to +1, then 0. (+3/+1) lies 2.52 eV above the valence-band top and 1.69 eV below the conduction-band bottom. It takes more than one electron at once (negative U), and there the charge +2 lies 0.35 eV higher. (+1/0) is shallow: no supercell had that charge, and a hydrogen-like model with a calculated band mass of 0.25 free-electron masses binds it by roughly 0.043 eV. No negative state was found to be stable in the gap.", "Counting from the valence-band top, the study from r²SCAN's energies, in the same gap, has (+3/+1) at 2.46 eV; (+1/0) shallow, about 0.043 eV from the conduction-band bottom by a hydrogen-like model. Not all of that study's levels are settled.", "At a charge of +3, it has 6 N at 1.91 to 2.30 Å. At a charge of +1, it has 4 N at 1.85 to 2.06 Å, and one Ga atom has moved 2.4 Å away from it.", "Where this defect's charge is +2, an atom has left its site, or a carrier lies some way off, so the defect has no clear centre. The size correction's point charge is then put at whichever of several places, among the defect's parts, makes the correction largest. One point charge describes so extended a defect only roughly, so that energy and its levels are less sure.", "No run was made at a charge of 0, so a deeper state there isn't ruled out. No run was made at a negative charge, since the search stops where PBEsol shows no level of the defect's own for more electrons, so such a state isn't ruled out. No search was made for a distortion that traps its electron on the host's atoms, and one so light is taken to stay free. At charges of +3 and +1, six of the structures began with this Al exchanged with a nearby Ga. Low-lying results were relaxed at neighbouring charges too. The promising ones were relaxed with r²SCAN too, and were to count only where they lay over 0.05 eV below the best other structure. In VASP's runs with r²SCAN, those led to a lower structure than the rest of the search did, by 0.45 eV at +2 and 1.11 eV at +1. At +2 the hybrid was run both on the best of those structures and on the best other one, and took the lower by its own energies. At +2 and +1 this Al has taken the place of one Ga, and lies 0.14 Å from that site. So the defect is there really Al on Ga's site, with an interstitial Ga 2.46 to 2.51 Å away. At +1 that Ga has 3 N at 1.89 to 2.15 Å and 1 Ga at 2.27 Å. No barrier between the forms was calculated, so a higher one may persist, with other levels. With a shallow or a trapped carrier, the defect keeps the form that it has at the charge which binds that carrier. Not every stable charge has that form, and a level between two forms holds only in equilibrium, since the atoms have to change places. Once this Al has the site of one Ga, and that atom lies about 3.4 Å away or more, the two are taken as separate defects, and aren't counted here. Those may together cost less.", "HSE06 often makes so wide a gap too narrow, by a few tenths of an eV or, in the widest, by over 2 eV, so levels may lie further from one edge or both than is given, and one just inside the true gap may be missed."]}, "run_times": {"this_property": ["Our DFT code, r²SCAN single point (4 atoms, 243 k-points): 3 s on 4 vCPUs (AMD EPYC 9R45).", "Our DFT code, HSE06 single point (4 atoms, 144 k-points): 5 s on 16 vCPUs (AMD EPYC).", "Our DFT code, r²SCAN single point with band energies (4 atoms, 450 k-points, bands at 4 k-points): 4 s on 4 vCPUs (AMD EPYC).", "Our DFT code, r²SCAN DFPT Γ-point phonons, permittivity and Born charges with their ground state (4 atoms, 243 k-points, further k-points of its own for the field's response): 25 s on 4 vCPUs (Intel Xeon Platinum 8259CL).", "pydefect, finite-size charge corrections, 26 runs: 2 to 4 s each on 4 vCPUs, summing to 64 s.", "Its runs, timed or not, include those on the perfect crystal, and the semilocal search for the defect's structures."]}}